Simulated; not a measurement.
{"material": "amorphous SiO₂/largely crystalline HfO₂ with an oxide layer of 50% Ba and 50% Nb", "family": "dipole layers between amorphous silica and largely crystalline hafnia", "design": {"dopant": "Ba", "codopant": "Nb", "share": 50}, "added_cations_1e14_per_cm2": {"Ba": 3.63, "Nb": 3.63}, "method": "Learned potentials made this structure. NEP89 quenched the two films, and PET-MAD relaxed them, and then, with every mass set to 25 u, melted the middle of the stack at 5000 K, held it at 3200 K for 4.5 ps, cooled it to 1400 K in 9 ps and then to 100 K, and relaxed it. r²SCAN at 500 eV (PAW, Γ point, dipole correction) then relaxed it for up to 12 steps, towards 0.12 eV/Å. Atoms tagged 0 stayed where the potentials put them, and those tagged 2 moved as one body. The undoped stacks' and crystalline oxides' values were calculated beforehand in the DFT code, with the same PAW files. A threshold shift is the vacuum step of a blank, which is the same stack with a layer of HfO₂, less this stack's.", "check_against_measurements": "This method missed its check: for six elements, differences between mean shifts were 0.32 V off, where 0.25 was allowed and predicting no change gives 0.44. That supports a large change's direction, and not its size. The other quantities are unchecked. No measured shift was compared for Ba. No measured shift was compared for Nb.", "limits": "There is no silicon channel, gate metal or fixed charge, and the layer was put at the interface by hand. The potentials have no explicit long-range electrostatics. PET-MAD's energies favour large dipoles more than r²SCAN's do, so it probably exaggerates differences between layers. The slab's free faces can set its gap. The melt's height is fixed by an assumed volume for each oxide, which the added thickness mostly repeats.", "note": "This is one small glass. Its step scatters from glass to glass by 0.6 to 1.2 V, depending on the layer, so only the mean of many is a prediction. A state's shares are as the DFT code divides it among the atoms, and another division would give other shares.", "zero_of_the_shifts": "The blank only adds HfO₂ to HfO₂, which should shift nothing, yet its vacuum step lies 0.26 ± 0.05 V from that of the stack with no layer, for an unknown cause. So the zero of these shifts is unsure by about that much, and those from the blank were mostly more negative than the measured ones.", "threshold_shift_of_all_cells_V": {"mean": -0.804, "standard_error": 0.074, "cells": 128, "mean_from_the_stack_with_no_layer": -0.539}, "r2SCAN": {"vacuum_step_hafnia_less_silica_eV": 0.647, "slab_gap_eV": 2.542, "highest_filled_state_shares": {"O": 0.91, "Si": 0.0, "Hf": 0.04, "Nb": 0.01, "Ba": 0.04}, "lowest_empty_state_shares": {"O": 0.31, "Si": 0.01, "Hf": 0.0, "Nb": 0.66, "Ba": 0.01}, "threshold_shift_V": -2.269, "largest_force_left_eV_per_angstrom": 0.072, "dopants": {"Ba": {"effective_coordination_number": 5.42, "oxygen_bond_angstrom": 2.689, "share_of_its_oxygens_on_Si": 0.36, "share_of_its_oxygens_on_Hf": 0.36}, "Nb": {"effective_coordination_number": 4.67, "oxygen_bond_angstrom": 1.922, "share_of_its_oxygens_on_Si": 0.28, "share_of_its_oxygens_on_Hf": 0.39}}, "Si_O_Si_bridges": 45, "oxygens_on_one_Si": 6, "O_O_bonds": 0}, "structure_from_the_learned_potentials": {"cell_angstrom": [10.5, 10.5, 30.0], "elements": "O Si O Si O O O Si Si Si Si O O O O O O O Si O O O O O O O O Si Si O O O Si Si Si Si O O O O O Si O Si Si O O Si O O O Si Si Si O O Si O O O O O O O O O O Si Si O O Si O O O O Hf O Hf O Hf O O O O O O O Hf O O O O Hf O Hf Hf Hf Hf Hf O O O O O O O O Hf Hf O O O O O O O O Hf Hf O O Hf O Hf O O Hf O Hf O Hf O O Hf O Hf O Hf Hf O Hf O O O O Nb Ba Ba Ba O O O O Nb Ba O O O O O O O Nb Nb O", "tags": "1110001101110111100011001101110100101100111100011110000000010000010000011221121111111212211212212211222212111121112221121222222221121121221211221111111111111111111111", "positions_angstrom": [[8.534, 7.261, 11.74], [3.678, 2.773, 12.075], [6.563, 2.25, 10.278], [8.991, 2.382, 6.552], [5.299, 9.043, 7.452], [9.316, 6.219, 5.466], [3.303, 4.297, 12.339], [9.412, 2.108, 11.452], [4.609, 7.704, 8.034], [0.395, 4.816, 10.501], [6.551, 1.801, 11.871], [2.029, 0.224, 10.86], [9.418, 9.768, 7.814], [10.475, 1.153, 12.262], [7.452, 5.39, 10.359], [3.276, 6.914, 11.743], [4.255, 5.234, 9.809], [3.86, 3.095, 8.34], [1.38, 1.75, 6.911], [6.755, 5.609, 5.459], [3.459, 2.254, 10.549], [4.56, 7.802, 9.634], [10.026, 8.776, 5.465], [5.055, 3.831, 6.2], [8.073, 2.315, 12.376], [8.923, 1.292, 10.11], [8.08, 2.36, 7.906], [4.435, 6.578, 10.701], [10.138, 7.464, 11.497], [0.27, 6.569, 17.265], [10.437, 7.407, 7.664], [6.454, 0.258, 12.26], [5.292, 5.45, 6.132], [2.692, 6.386, 6.483], [2.772, 1.077, 9.642], [8.342, 5.941, 9.092], [5.79, 6.816, 11.603], [9.867, 5.509, 9.49], [0.071, 2.704, 6.825], [8.96, 0.892, 5.848], [1.798, 4.362, 9.838], [1.539, 0.715, 12.365], [0.511, 6.059, 11.599], [1.098, 8.616, 14.037], [9.948, 10.167, 6.316], [8.339, 5.241, 7.651], [8.464, 3.611, 5.633], [7.556, 1.534, 9.201], [0.07, 8.334, 12.779], [9.568, 1.349, 15.233], [5.236, 2.559, 12.505], [4.161, 2.634, 6.818], [5.199, 0.071, 7.966], [8.218, 5.172, 6.032], [0.951, 0.298, 6.313], [2.693, 2.35, 6.146], [10.4, 7.28, 6.033], [2.547, 5.174, 7.576], [3.906, 0.121, 8.945], [10.325, 8.381, 10.138], [8.208, 7.57, 8.933], [5.4, 6.366, 7.499], [3.919, 6.022, 5.449], [6.625, 0.3, 8.674], [1.715, 1.569, 8.475], [2.621, 1.815, 12.899], [4.995, 1.237, 6.84], [9.597, 8.398, 8.664], [3.162, 4.442, 8.904], [3.12, 7.67, 7.377], [1.366, 6.71, 5.632], [7.288, 6.198, 11.807], [6.068, 6.162, 16.728], [1.76, 9.734, 24.547], [1.761, 6.236, 24.551], [0.081, 6.404, 20.766], [3.947, 4.441, 20.409], [1.758, 2.733, 24.547], [6.482, 9.776, 19.231], [7.697, 4.6, 18.762], [3.962, 1.084, 20.424], [2.809, 6.187, 20.579], [2.748, 2.786, 20.585], [5.33, 6.252, 20.821], [5.336, 0.901, 18.948], [4.165, 4.486, 22.537], [2.383, 8.015, 18.919], [9.414, 4.491, 22.536], [2.91, 7.984, 24.122], [5.351, 9.732, 20.903], [0.076, 9.731, 20.948], [9.418, 7.983, 22.538], [10.342, 8.463, 18.799], [2.907, 0.984, 24.12], [6.685, 0.986, 22.734], [1.294, 6.17, 19.119], [0.324, 9.734, 23.018], [5.575, 6.235, 23.022], [3.914, 7.947, 20.406], [9.147, 7.972, 20.407], [9.411, 0.99, 22.535], [1.44, 4.486, 22.733], [9.451, 9.738, 24.486], [9.449, 2.738, 24.487], [8.368, 2.765, 17.163], [9.452, 6.235, 24.493], [7.841, 0.814, 18.642], [7.979, 6.309, 20.564], [1.408, 9.782, 19.402], [8.991, 4.455, 20.368], [6.689, 4.487, 22.731], [2.864, 9.735, 20.768], [0.036, 2.628, 20.849], [6.162, 8.324, 14.565], [4.161, 0.985, 22.537], [7.012, 6.235, 24.55], [4.202, 9.736, 24.495], [10.456, 4.464, 19.016], [6.673, 2.706, 18.477], [8.156, 0.986, 24.119], [2.433, 4.482, 18.693], [4.202, 6.233, 24.49], [8.161, 7.985, 24.121], [1.444, 7.985, 22.731], [2.907, 4.483, 24.121], [7.008, 2.737, 24.548], [6.692, 7.984, 22.733], [5.571, 2.737, 23.021], [7.01, 9.734, 24.548], [9.074, 0.99, 20.435], [10.425, 0.834, 18.915], [5.572, 9.734, 23.022], [8.014, 2.69, 20.454], [7.993, 9.657, 20.59], [0.322, 2.736, 23.018], [5.184, 4.552, 18.839], [8.159, 4.486, 24.121], [1.436, 0.985, 22.73], [1.232, 2.722, 19.154], [0.324, 6.236, 23.021], [5.244, 2.749, 20.889], [6.487, 6.201, 19.026], [4.167, 7.991, 22.54], [4.198, 2.735, 24.49], [7.281, 5.65, 13.337], [5.732, 2.666, 16.858], [9.482, 1.321, 17.048], [3.964, 4.158, 16.534], [4.465, 9.217, 12.745], [9.996, 4.48, 15.967], [2.39, 7.662, 14.057], [0.219, 8.652, 15.35], [4.619, 5.878, 14.395], [8.956, 9.804, 16.786], [9.474, 8.0, 17.027], [8.454, 9.996, 14.056], [5.352, 8.065, 18.908], [10.196, 3.497, 11.161], [7.973, 7.767, 18.421], [8.396, 6.995, 15.688], [1.891, 4.961, 14.636], [1.734, 10.06, 13.49], [0.605, 2.458, 17.167], [6.577, 6.628, 15.033], [3.001, 5.83, 13.53], [2.462, 0.966, 18.915]]}, "structure_after_r2SCAN": {"cell_angstrom": [10.5, 10.5, 30.0], "elements": "O Si O Si O O O Si Si Si Si O O O O O O O Si O O O O O O O O Si Si O O O Si Si Si Si O O O O O Si O Si Si O O Si O O O Si Si Si O O Si O O O O O O O O O O Si Si O O Si O O O O Hf O Hf O Hf O O O O O O O Hf O O O O Hf O Hf Hf Hf Hf Hf O O O O O O O O Hf Hf O O O O O O O O Hf Hf O O Hf O Hf O O Hf O Hf O Hf O O Hf O Hf O Hf Hf O Hf O O O O Nb Ba Ba Ba O O O O Nb Ba O O O O O O O Nb Nb O", "tags": "1110001101110111100011001101110100101100111100011110000000010000010000011221121111111212211212212211222212111121112221121222222221121121221211221111111111111111111111", "positions_angstrom": [[8.543, 7.179, 11.703], [3.667, 2.795, 12.037], [6.545, 2.3, 10.234], [8.991, 2.382, 6.552], [5.299, 9.043, 7.452], [9.316, 6.219, 5.466], [3.27, 4.317, 12.217], [9.389, 2.11, 11.432], [4.609, 7.704, 8.034], [0.393, 4.804, 10.484], [6.524, 1.837, 11.828], [2.021, 0.225, 10.842], [9.418, 9.768, 7.814], [10.474, 1.17, 12.203], [7.436, 5.33, 10.294], [3.26, 6.947, 11.669], [4.26, 5.252, 9.768], [3.86, 3.095, 8.34], [1.38, 1.75, 6.911], [6.755, 5.609, 5.459], [3.47, 2.244, 10.52], [4.566, 7.824, 9.62], [10.026, 8.776, 5.465], [5.055, 3.831, 6.2], [8.044, 2.34, 12.325], [8.903, 1.28, 10.095], [8.08, 2.36, 7.906], [4.44, 6.591, 10.674], [10.141, 7.432, 11.474], [0.174, 6.505, 16.952], [10.437, 7.407, 7.664], [6.402, 0.282, 12.139], [5.292, 5.45, 6.132], [2.692, 6.386, 6.483], [2.771, 1.068, 9.64], [8.342, 5.941, 9.092], [5.813, 6.801, 11.534], [9.873, 5.532, 9.486], [0.071, 2.704, 6.825], [8.96, 0.892, 5.848], [1.784, 4.34, 9.806], [1.528, 0.74, 12.339], [0.535, 6.038, 11.583], [1.104, 8.637, 13.977], [9.948, 10.167, 6.316], [8.339, 5.241, 7.651], [8.464, 3.611, 5.633], [7.542, 1.543, 9.2], [0.071, 8.328, 12.727], [9.452, 1.271, 14.914], [5.222, 2.598, 12.475], [4.161, 2.634, 6.818], [5.199, 0.071, 7.966], [8.218, 5.172, 6.032], [0.951, 0.298, 6.313], [2.693, 2.35, 6.146], [10.4, 7.28, 6.033], [2.547, 5.174, 7.576], [3.906, 0.121, 8.945], [10.324, 8.372, 10.127], [8.208, 7.57, 8.933], [5.4, 6.366, 7.499], [3.919, 6.022, 5.449], [6.625, 0.3, 8.674], [1.715, 1.569, 8.475], [2.606, 1.846, 12.865], [4.995, 1.237, 6.84], [9.597, 8.398, 8.664], [3.162, 4.442, 8.904], [3.12, 7.67, 7.377], [1.366, 6.71, 5.632], [7.281, 6.12, 11.744], [6.034, 6.095, 16.519], [1.639, 9.672, 24.192], [1.64, 6.175, 24.197], [-0.031, 6.322, 20.403], [3.848, 4.361, 20.062], [1.637, 2.672, 24.193], [6.374, 9.726, 18.883], [7.641, 4.56, 18.419], [3.87, 1.018, 20.074], [2.703, 6.118, 20.227], [2.637, 2.715, 20.232], [5.206, 6.176, 20.464], [5.245, 0.859, 18.588], [4.044, 4.425, 22.183], [2.291, 7.952, 18.567], [9.294, 4.43, 22.182], [2.79, 7.923, 23.768], [5.235, 9.69, 20.536], [-0.034, 9.679, 20.598], [9.297, 7.922, 22.184], [10.251, 8.414, 18.492], [2.786, 0.923, 23.765], [6.565, 0.925, 22.38], [1.214, 6.084, 18.787], [0.204, 9.673, 22.663], [5.455, 6.174, 22.667], [3.809, 7.881, 20.054], [9.039, 7.905, 20.097], [9.29, 0.929, 22.18], [1.319, 4.425, 22.378], [9.33, 9.677, 24.131], [9.328, 2.677, 24.133], [8.364, 2.724, 16.917], [9.332, 6.174, 24.139], [7.756, 0.751, 18.296], [7.872, 6.241, 20.259], [1.327, 9.722, 19.07], [8.918, 4.39, 20.026], [6.569, 4.426, 22.377], [2.758, 9.668, 20.431], [-0.078, 2.572, 20.489], [6.099, 8.251, 14.366], [4.04, 0.924, 22.183], [6.891, 6.174, 24.196], [4.081, 9.675, 24.141], [10.384, 4.386, 18.65], [6.609, 2.656, 18.147], [8.036, 0.925, 23.765], [2.362, 4.408, 18.337], [4.081, 6.172, 24.136], [8.04, 7.924, 23.767], [1.324, 7.924, 22.377], [2.786, 4.422, 23.767], [6.888, 2.676, 24.194], [6.571, 7.923, 22.379], [5.451, 2.676, 22.667], [6.89, 9.673, 24.194], [8.971, 0.922, 20.096], [10.346, 0.774, 18.582], [5.452, 9.673, 22.668], [7.916, 2.632, 20.09], [7.883, 9.587, 20.231], [0.201, 2.675, 22.664], [5.125, 4.42, 18.499], [8.038, 4.425, 23.766], [1.315, 0.924, 22.376], [1.138, 2.651, 18.809], [0.203, 6.175, 22.667], [5.134, 2.68, 20.538], [6.401, 6.119, 18.732], [4.046, 7.93, 22.186], [4.078, 2.674, 24.135], [7.244, 5.479, 13.211], [5.757, 2.567, 16.467], [9.406, 1.238, 16.736], [3.862, 3.918, 16.238], [4.42, 9.258, 12.74], [9.88, 4.408, 15.7], [2.392, 7.684, 13.984], [0.23, 8.687, 15.277], [4.563, 5.803, 14.258], [8.818, 9.736, 16.495], [9.386, 7.941, 16.786], [8.356, 9.847, 13.868], [5.269, 8.004, 18.571], [10.168, 3.501, 11.128], [7.897, 7.664, 18.105], [8.352, 6.953, 15.367], [1.805, 4.945, 14.471], [1.729, 10.079, 13.442], [0.561, 2.348, 16.801], [6.525, 6.551, 14.846], [2.936, 5.845, 13.432], [2.389, 0.891, 18.552]]}, "run_times": ["melt and quench of 2 cells with the learned potential PET-MAD, 64 runs (166 atoms): 2,887 to 5,037 s each on 4 vCPUs (AMD EPYC, Intel Xeon).", "r²SCAN relaxation, 128 runs (166 atoms): 111 to 1,310 s each on 16 vCPUs (AMD EPYC, Intel Xeon).", "HSE06 single point, 4 runs (166 atoms): 377 to 458 s each on 16 vCPUs (AMD EPYC)."]}